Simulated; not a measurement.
{"formula": "Cs4RbBr5", "space_group": "Immm", "property": "band gap under pressure", "method": {"name": "r²SCAN+rVV10, from cells of slightly less and more volume with the shape and atoms relaxed, at 0 K", "program": "dft", "known_error": "In our tests of r²SCAN on nine mostly stiff crystals without moments, the gap's dE/d ln V was on average 1.0 eV from the measured one and its dE/dP 7 meV per GPa, though a soft crystal's error per GPa can be many times that."}, "notes": ["The remaining notes are on the crystal's structure and ground state.", "The gap of a halide in r²SCAN+rVV10 is typically 25 to 35% too narrow, by our tests."], "values": {"gap_slope_with_pressure_meV_per_GPa": 180, "gap_slope_with_log_volume_eV": -2.53, "least_direct_gap_slope_with_log_volume_eV": -2.53, "hydrostatic_bulk_modulus_GPa": 14.1}, "structure": {"cell": {"a": 5.04, "b": 7.158, "c": 25.332}, "sites": [["Cs", "4i", 0, 0, 0.1964], ["Cs", "4i", 0, 0, 0.4002], ["Rb", "2a", 0, 0, 0], ["Br", "2d", 0.5, 0, 0.5], ["Br", "4j", 0.5, 0, 0.0933], ["Br", "4j", 0.5, 0, 0.2979]], "relaxed_in": "r²SCAN+rVV10", "starting_structure": "a calculated one from the Alexandria database"}, "ground_state": {"method": "r²SCAN+rVV10", "program": "dft", "energy_above_hull_meV_per_atom": 38, "band_gap_eV": 4.84, "magnetic_order": "none"}, "notes_on_the_results": {"notes": ["With 2% less and more volume (steps of 0.02 in ln V), and the shape and atoms relaxed, the pressure changes by +0.30 and −0.27 GPa, which is a bulk modulus of 14.1 GPa. Each 1% of volume changes a by 0.35%, b by 0.34% and c by 0.31%.", "The r²SCAN+rVV10 gap changes by +51 meV when squeezed and by −51 meV when stretched, so dE/d ln V is −2.53 eV and dE/dP is 180.0 meV per GPa.", "The gap stays direct, so the least direct gap has nearly the same slope."]}, "run_times": {"this_property": ["r²SCAN+rVV10 relaxation in a fixed cell, 6 runs (10 atoms, 96 k-points): from 4 s (1 step) to 23 s (2 steps) on 16 vCPUs, summing to 66 s.", "r²SCAN+rVV10 single point with band energies, 3 runs (10 atoms, 25 k-points, bands at 25 k-points): 16 to 17 s each on 4 vCPUs (Intel Xeon), summing to 50 s.", "Together these used 21 vCPU-minutes."]}}